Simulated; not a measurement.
{"property": "core-level binding energies and their shifts (XPS)", "surface": "bare monoclinic HfO₂(001)", "species": "Hhfac (hexafluoroacetylacetone (enol)), after a reaction on the surface. It is split into C5HF6O2 (bonded to the surface's Hf and O) and H (bonded to the surface's O). Within the adsorbate 1 O–H bond opened. Within the slab 2 Hf–O bonds opened and 1 Hf–O bond formed.", "structure_from": "r²SCAN+rVV10 in our DFT code relaxed it, after a search with a learned potential. That search was for the whole adsorbate and met this product on the way, so other products may lie lower, and the barrier to it wasn't calculated. In that functional it lies at -4.32 eV from the clean slab and the free adsorbate.", "series": ["Core levels of the products of the adsorption of Hhfac on monoclinic HfO₂(001), changing how the surface is ended"], "slab": "The slab was cut from the bulk crystal, with 4 trilayers, of which the lowest is held. Its back is bare and relaxed. Here its cell has 66 O, 32 Hf, 5 C, 6 F and 2 H in all, on 1.06 nm², which makes 0.95 of the added species per nm². The clean face is metastable, as a rearranged form of a slab of 96 atoms lies about 0.4 eV lower in r²SCAN+rVV10.", "definition": "A binding energy is the energy that takes one electron out of that atom's core shell, with the other electrons relaxed and the nuclei held, as in the main line of an X-ray photoelectron spectrum (XPS). It counts from the clean face's vacuum level, with the substrate's own lines held where they are on the clean face, as spectra are aligned in practice. A measured spectrum counts from the sample's Fermi level, and so lies several eV lower, so it's the distances between the lines here, the substrate's included, that compare with one. A shift is this line less the other, so that a positive one is a higher binding energy. Its initial-state part is the change in the depth of the shell's Kohn–Sham level without a hole, and its final-state part is the rest, which is negative where the hole is better screened. Satellites, multiplets and vibrations are left out.", "method": "Plane-wave PAW DFT in VASP 6.6.1, in r²SCAN, HSE06 and PBEsol, all on that one structure, with a cutoff of 450 eV, real-space projectors, Gaussian smearing of 0.05 eV, the Γ point, and the Coulomb kernel cut off across the vacuum. The PAW files are O, Hf_sv_GW, C, F and H. Each energy is the difference of two self-consistent total energies, with and without the hole (ΔSCF). The hole is spherical and has no spin, and the rest of the core is frozen. The runs have no spin. The electron leaves the slab. Our own classical correction turns the thin slab, with a hole in every cell, into a thick solid with one hole. It treats the hole as a charge in a layered dielectric (after Komsa and Pasquarello, Phys. Rev. Lett. 110, 095505, 2013), whose permittivity is the slab's own answer to a field in r²SCAN. With a hole the bands' fillings are held, with few or no empty bands, so VASP's warnings of too few bands and of their order are expected. The energy is minimised until a step gains under 3 meV, or for at most 16 steps (twice, if those still gain over 30), in PBEsol from the ground state's orbitals, and then in each other functional from the last one's. That aims at the state which grows out of the ground state, though where the hole pulls an empty level down, electrons can drift into it. Charges are Bader's, from critic2, and count the hole's own. They're only a rough guide to a shift, since a hole makes its atom's basin swell, and the border between two atoms of one element moves easily. So a species' gain of Bader electrons overstates what the hole draws from the slab, most of all where its atom is bonded to the surface. A bond here is a distance within about 0.4 Å of the sum of two covalent radii.", "scale": "The calculation gives only differences, so each functional is made to match one measured line of each element, which no shift depends on: F 1s at 694.31 eV in HF gas (as given by Beach, 1985); O 1s at 539.9 eV in H2O gas (as given by Ozaki et al., 2016); C 1s at 290.84 eV in CH4 gas (as given by Wang and Chong, 2025); Hf 4f7/2 at 14.2 eV from the Fermi level in hafnium (as given by the X-Ray Data Booklet), with HSE06 made to match r²SCAN on HfCl4 gas instead. ", "known_errors": "Our lab check was on OH, water and small molecules on oxides, half of them on TiO₂. r²SCAN missed 14 measured shifts between two lines of one element in one sample by 0.30 eV on average, or 11% of their mean size (HSE06 by 0.31 eV and PBEsol by 0.29 eV), and by 1.1 at most, and had the right sign in 14 of the 14 of 0.2 eV or more. It missed 4 distances between lines of unlike elements by 0.34 eV on average, or 0.16% (HSE06 by 0.26 eV and PBEsol by 0.53 eV), and by 0.5 at most. That met our own marks. It had no case like this one, with such a species on this sort of substrate, so these values' errors may be larger. A transition metal's own line in a compound is less sure: r²SCAN missed 6 measured shifts of Ti, Cr, Fe and Co between gases by 0.45 eV on average, or 18% (HSE06 by 0.30 eV). The scale of Hf is set in a metallic crystal, and carries over to other materials less well. On such scales r²SCAN's binding energies of gases were off from measurements by -0.1 to +0.1 eV for Sn, -1.2 to -0.3 eV for Ti, -1.1 to -0.3 eV for Cr, +0.3 to +0.4 eV for Fe and +0.2 to +0.9 eV for Co (at most 0.3%), and no other element was tested. A distance between such a line and another element's has that error too, and shifts between like compounds should be surer. On the molecules by which we chose the PAW files, r²SCAN's shifts differed on average from those of all-electron PySCF, whose whole core relaxes, by 0.03 eV for F (3%; 8 molecules; 0.01 eV in the final-state part alone), 0.03 eV for O (2%; 8 molecules; 0.05 eV in the final-state part alone), 0.05 eV for C (1%; 10 molecules; 0.03 eV in the final-state part alone) and 0.04 eV for Hf (2%; 3 molecules; 0.25 eV in the final-state part alone). In tests on a few insulators and semiconductors, a line moved by 0.03 eV on average and 0.16 at most with the holes twice as far apart, at the same coverage (21 holes, in PBEsol); by 0.03 eV on average and 0.10 at most with a thicker slab (9 holes, in PBEsol); by 0.01 eV on average and 0.08 at most with a finer k-mesh (15 holes, in PBEsol); by 0.03 eV on average and 0.13 at most with a cutoff of 600 eV and exact projectors (9 holes, in r²SCAN). Between our thin slabs of one compound, the distance of the substrate's own lines from each other varies by up to about 0.4 eV (0.7 in SrTiO₃). No shift of a surface species from a free molecule was checked against measurements, and such a one also has the error of the face's vacuum level. The lines are for this coverage, and include the field of the species in the other cells. In three PBEsol tests outside metals, a quarter of the coverage moved a line by 0.14 to 0.37 eV, or 14 to 27% of the species' change to the vacuum level. A line also depends on its structure: bonds 0.02 Å shorter moved one molecule's Hf 4f by 0.22 eV.", "not_calculated": "The lines of 1 further sort of atom in or beside the species.", "substrate": {"about": "Its own lines are of a hole on one atom near the clean slab's middle, which is only 5 Å under its outermost atoms, moved by their initial-state shifts to the mean of that element's atoms there.", "binding_energy_eV": {"Hf 4f7/2": {"r²SCAN": 22.11, "HSE06": 22.1, "PBEsol": 21.76}, "O 1s": {"r²SCAN": 536.05, "HSE06": 536.04, "PBEsol": 536.18}}, "standard_deviation_of_those_atoms'_levels_in_r²SCAN_eV": {"Hf": 0.02, "O": 0.19}, "electronic_permittivity_in_the_slab's_middle_in_r²SCAN": 4.2, "change_of_the_vacuum_level_from_the_clean_face's_in_r²SCAN_eV": 0.61}, "lines": [{"line": "F 1s", "atom": "F1", "which_is": "F in C5HF6O2, bonded to C, and to Hf of the surface", "atoms_like_it_with_itself": 1, "bond_lengths_ang": {"C": [1.41], "surface Hf": [2.43]}, "height_over_the_clean_face's_outermost_heavy_atom_ang": 0.7, "binding_energy_eV": {"r²SCAN": 693.21, "HSE06": 693.19, "PBEsol": 693.16}, "shifts": [{"from": "free Hhfac's F bonded to C (the mean of 6 such atoms, at 694.49 eV in r²SCAN, which lie from 694.41 to 694.63)", "eV": {"r²SCAN": -1.28, "HSE06": -1.34, "PBEsol": -1.29}, "initial-state_part_in_r²SCAN_eV": 0.49, "final-state_part_in_r²SCAN_eV": -1.77}], "in_r²SCAN": {"bader_charge_without_and_with_the_hole_e": [-0.68, 0.02], "species'_gain_of_bader_electrons_with_the_hole": 0.14, "correction_for_the_hole's_images_already_included_eV": 3.25}}, {"line": "O 1s", "atom": "O2", "which_is": "O in C5HF6O2, bonded to C, and to 2 Hf of the surface", "atoms_like_it_with_itself": 1, "bond_lengths_ang": {"C": [1.42], "surface Hf": [2.09, 2.25]}, "height_over_the_clean_face's_outermost_heavy_atom_ang": -0.1, "binding_energy_eV": {"r²SCAN": 537.28, "HSE06": 537.28, "PBEsol": 537.36}, "shifts": [{"from": "the substrate's own line", "eV": {"r²SCAN": 1.23, "HSE06": 1.23, "PBEsol": 1.18}, "initial-state_part_in_r²SCAN_eV": 0.62, "final-state_part_in_r²SCAN_eV": 0.61}, {"from": "free Hhfac's O bonded to C", "eV": {"PBEsol": -1.58}, "initial-state_part_in_r²SCAN_eV": -0.24, "final-state_part_in_r²SCAN_eV": -1.39}], "in_r²SCAN": {"bader_charge_without_and_with_the_hole_e": [-1.26, -0.74], "species'_gain_of_bader_electrons_with_the_hole": 0.31, "correction_for_the_hole's_images_already_included_eV": 3.12}}, {"line": "C 1s", "atom": "C3", "which_is": "C in C5HF6O2, bonded to O and 2 C, and to O of the surface", "atoms_like_it_with_itself": 1, "bond_lengths_ang": {"O": [1.42], "C": [1.51, 1.56], "surface O": [1.38]}, "height_over_the_clean_face's_outermost_heavy_atom_ang": 1.1, "binding_energy_eV": {"r²SCAN": 293.91, "HSE06": 294.07, "PBEsol": 293.86}, "shifts": [{"from": "free Hhfac's C bonded to O and 2 C (the mean of 2 such atoms, at 294.40 eV in r²SCAN, which lie from 294.33 to 294.47)", "eV": {"r²SCAN": -0.49, "HSE06": -0.54, "PBEsol": -0.45}, "initial-state_part_in_r²SCAN_eV": 0.67, "final-state_part_in_r²SCAN_eV": -1.16}], "in_r²SCAN": {"bader_charge_without_and_with_the_hole_e": [1.21, 0.08], "species'_gain_of_bader_electrons_with_the_hole": 0.71, "correction_for_the_hole's_images_already_included_eV": 3.27}}, {"line": "O 1s", "atom": "O4", "which_is": "O in C5HF6O2, bonded to C, and to Hf of the surface", "atoms_like_it_with_itself": 1, "bond_lengths_ang": {"C": [1.34], "surface Hf": [2.02]}, "height_over_the_clean_face's_outermost_heavy_atom_ang": 1.1, "binding_energy_eV": {"r²SCAN": 537.0, "HSE06": 536.93, "PBEsol": 537.09}, "shifts": [{"from": "the substrate's own line", "eV": {"r²SCAN": 0.95, "HSE06": 0.89, "PBEsol": 0.91}, "initial-state_part_in_r²SCAN_eV": 0.19, "final-state_part_in_r²SCAN_eV": 0.76}, {"from": "free Hhfac's O bonded to C", "eV": {"HSE06": -1.98, "PBEsol": -1.85}, "initial-state_part_in_r²SCAN_eV": -0.67, "final-state_part_in_r²SCAN_eV": -1.24}], "in_r²SCAN": {"bader_charge_without_and_with_the_hole_e": [-1.23, -0.72], "species'_gain_of_bader_electrons_with_the_hole": 0.26, "correction_for_the_hole's_images_already_included_eV": 3.29}}, {"line": "F 1s", "atom": "F5", "which_is": "F in C5HF6O2, bonded to C", "atoms_like_it_with_itself": 3, "bond_lengths_ang": {"C": [1.35]}, "height_over_the_clean_face's_outermost_heavy_atom_ang": 3.7, "binding_energy_eV": {"r²SCAN": 692.66, "HSE06": 692.65, "PBEsol": 692.68}, "shifts": [{"from": "free Hhfac's F bonded to C (the mean of 6 such atoms, at 694.49 eV in r²SCAN, which lie from 694.41 to 694.63)", "eV": {"r²SCAN": -1.83, "HSE06": -1.88, "PBEsol": -1.76}, "initial-state_part_in_r²SCAN_eV": -0.97, "final-state_part_in_r²SCAN_eV": -0.86}], "in_r²SCAN": {"bader_charge_without_and_with_the_hole_e": [-0.66, 0.07], "species'_gain_of_bader_electrons_with_the_hole": 0.15, "range_of_the_like_atoms'_initial-state_shifts_from_this_one_eV": [-0.04, 0.13], "correction_for_the_hole's_images_already_included_eV": 3.73}}, {"line": "F 1s", "atom": "F6", "which_is": "F in C5HF6O2, bonded to C", "atoms_like_it_with_itself": 2, "bond_lengths_ang": {"C": [1.32]}, "height_over_the_clean_face's_outermost_heavy_atom_ang": 2.3, "binding_energy_eV": {"r²SCAN": 693.41, "HSE06": 693.39, "PBEsol": 693.39}, "shifts": [{"from": "free Hhfac's F bonded to C (the mean of 6 such atoms, at 694.49 eV in r²SCAN, which lie from 694.41 to 694.63)", "eV": {"r²SCAN": -1.08, "HSE06": -1.15, "PBEsol": -1.05}, "initial-state_part_in_r²SCAN_eV": -0.03, "final-state_part_in_r²SCAN_eV": -1.05}], "in_r²SCAN": {"bader_charge_without_and_with_the_hole_e": [-0.67, 0.06], "species'_gain_of_bader_electrons_with_the_hole": 0.18, "range_of_the_like_atoms'_initial-state_shifts_from_this_one_eV": [0.0, 0.1], "correction_for_the_hole's_images_already_included_eV": 3.43}}, {"line": "C 1s", "atom": "C7", "which_is": "C in C5HF6O2, bonded to 3 F and C", "atoms_like_it_with_itself": 1, "bond_lengths_ang": {"F": [1.34, 1.35, 1.35], "C": [1.51]}, "height_over_the_clean_face's_outermost_heavy_atom_ang": 3.3, "binding_energy_eV": {"r²SCAN": 297.01, "HSE06": 297.23, "PBEsol": 296.86}, "shifts": [{"from": "free Hhfac's C bonded to 3 F and C (the mean of 2 such atoms, at 298.93 eV in r²SCAN, which lie from 298.76 to 299.11)", "eV": {"r²SCAN": -1.92, "HSE06": -1.97, "PBEsol": -1.86}, "initial-state_part_in_r²SCAN_eV": -0.94, "final-state_part_in_r²SCAN_eV": -0.98}], "in_r²SCAN": {"bader_charge_without_and_with_the_hole_e": [1.84, 0.85], "species'_gain_of_bader_electrons_with_the_hole": 0.17, "correction_for_the_hole's_images_already_included_eV": 3.64}}, {"line": "C 1s", "atom": "C8", "which_is": "C in C5HF6O2, bonded to 3 F and C", "atoms_like_it_with_itself": 1, "bond_lengths_ang": {"F": [1.32, 1.32, 1.41], "C": [1.56]}, "height_over_the_clean_face's_outermost_heavy_atom_ang": 1.7, "doubt": "Its energy was slow to settle, probably as electrons drifted into a level that the hole pulls down. So every functional's value may include some or all of that transfer, and a measured line may be split, or lie higher. ", "binding_energy_eV": {"r²SCAN": 297.28, "HSE06": 297.53, "PBEsol": 297.11}, "shifts": [{"from": "free Hhfac's C bonded to 3 F and C (the mean of 2 such atoms, at 298.93 eV in r²SCAN, which lie from 298.76 to 299.11)", "eV": {"r²SCAN": -1.66, "HSE06": -1.67, "PBEsol": -1.61}, "initial-state_part_in_r²SCAN_eV": -0.22, "final-state_part_in_r²SCAN_eV": -1.44}], "in_r²SCAN": {"bader_charge_without_and_with_the_hole_e": [1.81, 0.92], "species'_gain_of_bader_electrons_with_the_hole": 0.23, "correction_for_the_hole's_images_already_included_eV": 3.34}}, {"line": "C 1s", "atom": "C9", "which_is": "C in C5HF6O2, bonded to O and 2 C", "atoms_like_it_with_itself": 1, "bond_lengths_ang": {"O": [1.34], "C": [1.34, 1.51]}, "height_over_the_clean_face's_outermost_heavy_atom_ang": 2.1, "binding_energy_eV": {"r²SCAN": 291.71, "HSE06": 291.8, "PBEsol": 291.74}, "shifts": [{"from": "free Hhfac's C bonded to O and 2 C (the mean of 2 such atoms, at 294.40 eV in r²SCAN, which lie from 294.33 to 294.47)", "eV": {"r²SCAN": -2.69, "HSE06": -2.81, "PBEsol": -2.57}, "initial-state_part_in_r²SCAN_eV": -1.41, "final-state_part_in_r²SCAN_eV": -1.28}], "in_r²SCAN": {"bader_charge_without_and_with_the_hole_e": [0.54, -0.49], "species'_gain_of_bader_electrons_with_the_hole": 0.23, "correction_for_the_hole's_images_already_included_eV": 3.43}}, {"line": "C 1s", "atom": "C10", "which_is": "C in C5HF6O2, bonded to H and 2 C", "atoms_like_it_with_itself": 1, "bond_lengths_ang": {"H": [1.08], "C": [1.34, 1.51]}, "height_over_the_clean_face's_outermost_heavy_atom_ang": 2.1, "binding_energy_eV": {"r²SCAN": 289.5, "HSE06": 289.55, "PBEsol": 289.61}, "shifts": [{"from": "free Hhfac's C bonded to H and 2 C", "eV": {"r²SCAN": -2.29, "HSE06": -2.29, "PBEsol": -2.2}, "initial-state_part_in_r²SCAN_eV": -0.86, "final-state_part_in_r²SCAN_eV": -1.43}], "in_r²SCAN": {"bader_charge_without_and_with_the_hole_e": [0.14, -1.16], "species'_gain_of_bader_electrons_with_the_hole": 0.24, "correction_for_the_hole's_images_already_included_eV": 3.41}}, {"line": "Hf 4f7/2", "atom": "Hf11", "which_is": "surface Hf bonded to 5 O, and to O and F of the species", "atoms_like_it_with_itself": 1, "bond_lengths_ang": {"O": [1.99, 2.03, 2.15, 2.15, 2.23], "species O": [2.09], "species F": [2.43]}, "height_over_the_clean_face's_outermost_heavy_atom_ang": -1.2, "binding_energy_eV": {"r²SCAN": 22.18, "HSE06": 22.18, "PBEsol": 21.83}, "shifts": [{"from": "the substrate's own line", "eV": {"r²SCAN": 0.07, "HSE06": 0.08, "PBEsol": 0.08}, "initial-state_part_in_r²SCAN_eV": -0.08, "final-state_part_in_r²SCAN_eV": 0.15}], "in_r²SCAN": {"bader_charge_without_and_with_the_hole_e": [2.64, 2.79], "correction_for_the_hole's_images_already_included_eV": 2.96}}, {"line": "O 1s", "atom": "O12", "which_is": "surface O bonded to Hf, and to C of the species", "atoms_like_it_with_itself": 1, "bond_lengths_ang": {"Hf": [1.99], "species C": [1.38]}, "height_over_the_clean_face's_outermost_heavy_atom_ang": 0.7, "binding_energy_eV": {"r²SCAN": 536.73, "HSE06": 536.69, "PBEsol": 536.83}, "shifts": [{"from": "the substrate's own line", "eV": {"r²SCAN": 0.69, "HSE06": 0.65, "PBEsol": 0.64}, "initial-state_part_in_r²SCAN_eV": 0.0, "final-state_part_in_r²SCAN_eV": 0.69}], "in_r²SCAN": {"bader_charge_without_and_with_the_hole_e": [-1.23, -0.71], "correction_for_the_hole's_images_already_included_eV": 3.17}}, {"line": "O 1s", "atom": "O13", "which_is": "surface O bonded to H and 2 Hf", "atoms_like_it_with_itself": 1, "bond_lengths_ang": {"H": [0.97], "Hf": [2.07, 2.25]}, "height_over_the_clean_face's_outermost_heavy_atom_ang": 0.0, "binding_energy_eV": {"r²SCAN": 537.66, "HSE06": 537.64, "PBEsol": 537.66}, "shifts": [{"from": "the substrate's own line", "eV": {"r²SCAN": 1.62, "HSE06": 1.6, "PBEsol": 1.48}, "initial-state_part_in_r²SCAN_eV": 0.54, "final-state_part_in_r²SCAN_eV": 1.08}], "in_r²SCAN": {"bader_charge_without_and_with_the_hole_e": [-1.33, -0.81], "correction_for_the_hole's_images_already_included_eV": 3.07}}, {"line": "Hf 4f7/2", "atom": "Hf14", "which_is": "surface Hf bonded to 4 O, and to 2 O of the species", "atoms_like_it_with_itself": 1, "bond_lengths_ang": {"O": [1.93, 2.04, 2.17, 2.22], "species O": [2.02, 2.25]}, "height_over_the_clean_face's_outermost_heavy_atom_ang": -0.7, "binding_energy_eV": {"r²SCAN": 21.85, "HSE06": 21.84, "PBEsol": 21.51}, "shifts": [{"from": "the substrate's own line", "eV": {"r²SCAN": -0.27, "HSE06": -0.26, "PBEsol": -0.24}, "initial-state_part_in_r²SCAN_eV": -0.43, "final-state_part_in_r²SCAN_eV": 0.16}], "in_r²SCAN": {"bader_charge_without_and_with_the_hole_e": [2.61, 2.75], "correction_for_the_hole's_images_already_included_eV": 3.05}}], "agreement_of_the_functionals": {"shifts_whose_sign_they_agree_on": 15, "shifts_whose_sign_they_disagree_on": 0, "other_shifts_within_0.1_eV_of_zero_in_one_or_more": 1, "their_mean_span": "0.09 eV, or 6% of the shifts' mean size"}, "clean_face's_top_atoms'_binding_energies_in_r²SCAN_eV": ["O bonded to 2 Hf, 0.3 Å deep: 535.15", "Hf bonded to 5 O, 0.9 Å deep: 22.14", "Hf bonded to 6 O, 1.1 Å deep: 21.97", "O bonded to 3 Hf, 1.7 Å deep: 536.33", "O bonded to 4 Hf, 2.0 Å deep: 536.36", "O bonded to 4 Hf, 2.6 Å deep: 536.13"], "structure": {"about": "In Å, with z along the outward normal. The atoms with lines are numbered, and the rest of the species and the slab's nearest atoms follow.", "cell_ang": [[10.179, 0.0, 0.0], [0.0, 10.368, 0.0], [0.0, 0.0, 25.0]], "atoms": ["F1 0.00 0.00 0.00", "O2 1.47 1.95 -0.73", "C3 0.71 2.23 0.44", "O4 3.73 2.76 0.45", "F5 4.59 2.83 3.05", "F6 1.37 0.25 1.67", "C7 3.62 3.67 2.62", "C8 0.36 0.84 1.07", "C9 2.88 3.05 1.45", "C10 1.54 2.95 1.47", "Hf11 1.54 0.21 -1.88", "O12 -0.48 2.80 0.07", "O13 -3.55 1.97 -0.65", "Hf14 3.14 3.28 -1.41", "F 2.83 3.95 3.66", "F 4.23 4.81 2.24", "F -0.68 0.89 1.88", "H 1.01 3.27 2.35", "H -4.07 2.23 0.12", "O 2.15 4.76 -0.66", "Hf -1.83 3.26 -1.32", "O 2.51 -1.08 -0.72", "O -0.12 -0.84 -2.42", "O 4.64 4.40 -2.23", "Hf -3.50 0.29 -1.86", "O 2.57 -1.01 -3.33", "O 2.99 1.56 -2.71", "O 2.25 4.15 -3.24", "O 0.56 1.29 -3.57", "O -2.04 1.57 -2.69", "O -2.89 4.69 -0.55", "O -0.47 4.47 -2.28", "O -2.61 -1.02 -0.68", "Hf -1.40 -2.17 -1.68", "O 5.67 1.33 -3.55", "Hf 3.76 -2.19 -1.70", "Hf 1.00 5.78 -1.83", "Hf 4.05 0.22 -4.10", "Hf 3.82 5.24 -4.09", "O -0.06 7.06 -0.81", "O -2.82 4.15 -3.19", "Hf -1.06 0.18 -4.13"]}, "run_times": ["the ground state of a slab in VASP, in PBEsol and then r²SCAN and then HSE06, with its answer to a field (111 atoms): 2,073 s on 16 vCPUs (AMD EPYC).", "a core hole of a slab in VASP, in PBEsol and then r²SCAN and then HSE06, 14 runs (111 atoms): 1,230 to 2,272 s each on 16 vCPUs (AMD EPYC, Intel Xeon)."]}